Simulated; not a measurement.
{"formula": "CrNi5P", "space_group": "P4/mmm", "property": "magnetic moments under pressure", "method": {"name": "r²SCAN, from cells of slightly less and more volume with the shape and atoms relaxed, at 0 K", "program": "dft", "known_error": "In our tests of r²SCAN on three strongly magnetic metals, the net moment's fall with pressure was within 12% of the measured one in two of them, but three times too small in YFe₂, and in 29 crystals whose d ln m/d ln V was 1 or more, another meta-GGA found no magnetic order in half, and typically differed by a factor of two in the rest."}, "notes": ["The remaining notes are on the crystal's structure and ground state.", "r²SCAN puts the magnetic metals Cr, Fe and Co too low in energy beside many of their compounds, so one that has been made can seem unstable, most of all where that element is among its competing phases.", "r²SCAN can give a metal moments that are too large, or that the real one lacks, and can choose the wrong order."], "structure": {"cell": {"a": 3.57, "c": 6.216}, "sites": [["Cr", "1a", 0, 0, 0], ["Ni", "1c", 0.5, 0.5, 0], ["Ni", "4i", 0, 0.5, 0.2895], ["P", "1d", 0.5, 0.5, 0.5]], "relaxed_in": "r²SCAN", "starting_structure": "a calculated one from the Alexandria database"}, "values": {"log_moment_slope_with_log_volume": 0.58, "hydrostatic_bulk_modulus_GPa": 199}, "ground_state": {"method": "r²SCAN", "program": "dft", "energy_above_hull_meV_per_atom": 38, "magnetic_order": "ferromagnetic"}, "notes_on_the_results": {"notes": ["With 2% less and more volume (steps of 0.02 in ln V), and the shape and atoms relaxed, in the same magnetic order, the pressure changes by +4.18 and −3.79 GPa, which is a bulk modulus of 199 GPa. Each 1% of volume changes a by 0.32% and c by 0.36%.", "The integral of the spin density's size, which is 0.55 μB per atom, changes by −1.16% when squeezed and by +1.17% when stretched, so d ln m/d ln V is 0.58. The net moment changes by −0.013 and +0.013 μB per formula unit."]}, "run_times": {"this_property": ["r²SCAN relaxation in a fixed cell, 5 runs (7 atoms, 1,152 k-points, spin-polarised): from 10 s to 29 s (both of those: 3 steps) on 16 vCPUs, summing to 89 s."]}}